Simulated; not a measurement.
{"formula": "CsLiY2Te4", "space_group": "Cmcm", "property": "electric field gradients and quadrupole couplings", "method": {"name": "r²SCAN+rVV10", "program": "dft", "known_error": "In our tests on 74 crystals, 83 quadrupole couplings of various elements lay typically 10% from the measured ones, and within 25% four times in five, though small ones can be far off."}, "notes": ["The gradients are for atoms at rest. Vzz is the tensor's principal value of largest size. A coupling is the size of eQVzz/h, for the isotope's tabulated quadrupole moment Q (Stone, IAEA, INDC(NDS)-0833, 2021). A site's number counts its element's sites in the structure's order.", "Spin–orbit coupling is left out, which can move the gradients at and beside Te. In our tests it moved some heavy elements' by next to nothing, and Bi's in Bi₂Se₃ by over half.", "The remaining notes are on the crystal's structure and ground state.", "The gap in r²SCAN+rVV10 is typically 20 to 30% too narrow, by our tests.", "With spin–orbit coupling a gap in r²SCAN+rVV10 is usually too narrow, so it needn't be nearer the real one than the gap without."], "caution": "Some of these results are doubtful; see the notes after them.", "values": {"sites": {"Cs": {"Vzz_1e21_V_per_m2": -2.52, "asymmetry": 0.62, "isotope": "133Cs", "quadrupole_coupling_size_MHz": 0.209, "highest_NQR_line_MHz": 0.043}, "Li": {"Vzz_1e21_V_per_m2": -0.054, "asymmetry": 0.56, "Vzz_axis": "along a", "isotope": "7Li", "quadrupole_coupling_size_MHz": 0.053, "highest_NQR_line_MHz": 0.028}, "Y": {"Vzz_1e21_V_per_m2": -1.57, "asymmetry": 0.62}, "Te1": {"Vzz_1e21_V_per_m2": -10.5, "asymmetry": 0.69}, "Te2": {"Vzz_1e21_V_per_m2": 8.81, "asymmetry": 0.11}, "Te3": {"Vzz_1e21_V_per_m2": -4.67, "asymmetry": 0.8}}}, "structure": {"cell": {"a": 4.504, "b": 15.24, "c": 15.733}, "sites": [["Cs", "4c", 0, 0.1102, 0.25], ["Li", "4c", 0, 0.8288, 0.25], ["Y", "8f", 0, 0.3668, 0.0622], ["Te", "4a", 0, 0, 0], ["Te", "4c", 0, 0.4224, 0.25], ["Te", "8f", 0, 0.2631, 0.6046]], "relaxed_in": "r²SCAN+rVV10", "starting_structure": "a calculated one from the Alexandria database"}, "ground_state": {"method": "r²SCAN+rVV10", "program": "dft", "energy_above_hull_meV_per_atom": 29, "magnetic_order": "none"}, "notes_on_the_results": {"notes": ["Where the asymmetry is near 1, Vzz's sign and axis say little."]}, "run_times": {"this_property": ["r²SCAN+rVV10 single point with electric field gradients (16 atoms, 80 k-points): 24 s on 16 vCPUs (Intel Xeon)."]}}